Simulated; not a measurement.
{"formula": "CaSc2S4", "space_group": "Fd-3m", "property": "relaxed structure and formation energy", "method": {"name": "r²SCAN", "program": "dft", "known_error": "On compounds other than oxides and halides in our tests, it missed measured formation enthalpies by 0.06 eV per atom and volumes by 1.6% on average. Its competing phases and elements may have used any of our builds. Put on one zero, their energies agreed within 0.13 meV per atom in nine of ten, but about one magnetic run in fifty ended in another state."}, "notes": ["A learned potential took the relaxation's first steps, and DFT finished it. No distortion of lower symmetry was looked for, except any that an order of spins or orbitals brings, so the crystal may be unstable against one.", "The hull is built from a list of measured and predicted phases of these elements, in the same method. Most of those were relaxed by a learned potential and then loosely by DFT, which in a few left the potential's cell as it was.", "In our tests the cohesive energies of 22 transition metals missed by 0.4 eV per atom on average, and a compound carries its elements' errors in proportion.", "The formation energy is relative to fcc Ca, hcp Sc (ferromagnetic in r²SCAN, unlike the real metal; the moments lower that metal by about 40 meV per Sc atom) and orthorhombic S₈.", "The gap in r²SCAN is typically 20 to 30% too narrow, by our tests."], "structure": {"origin_choice": 2, "cell": {"a": 11.017}, "sites": [["Ca", "8a", 0.125, 0.125, 0.125], ["Sc", "16d", 0.5, 0.5, 0.5], ["S", "32e", 0.2643, 0.2643, 0.2643]], "relaxed_in": "r²SCAN", "before_relaxation": {"source": "a guess, made by putting other elements into another crystal's structure, and relaxing or resizing it with learned potentials", "space_group": "Fd-3m", "origin_choice": 2, "cell": {"a": 11.012}, "sites": [["Ca", "8a", 0.125, 0.125, 0.125], ["Sc", "16d", 0.5, 0.5, 0.5], ["S", "32e", 0.2641, 0.2641, 0.2641]]}}, "values": {"formation_energy_eV_per_atom": -2.202, "energy_above_hull_meV_per_atom": 75, "cohesive_energy_eV_per_atom": 5.34, "band_gap_eV": 2.32, "gap_is_direct": true, "least_direct_gap_eV": 2.32, "density_g_per_cm3": 2.57, "volume_Å3_per_atom": 23.88, "magnetic_order": "none", "dimensions_of_bonding": 3, "is_polar": false, "nearest_neighbours_Å": {"Sc–S": 2.61, "Ca–S": 2.66}, "neighbours": {"Ca": "4 S at 2.66 Å [CaS₄ tetrahedron]", "Sc": "6 S at 2.61 Å [ScS₆ octahedron, angles 83 to 97°]", "S": "3 Sc at 2.61 Å and 1 Ca at 2.66 Å"}, "shortest_distances_of_other_pairs_Å": {"Sc–Sc": 3.9}, "lowest_mixture_of_other_formulas": [{"formula": "Sc2S3", "space_group": "Fddd", "share_of_atoms": 0.714, "formation_energy_eV_per_atom": -2.197, "structure_is_from": "the Materials Project"}, {"formula": "CaS", "space_group": "Fm-3m", "share_of_atoms": 0.286, "formation_energy_eV_per_atom": -2.461, "structure_is_from": "the Materials Project"}], "energy_above_that_mixture_meV_per_atom": 71}, "measured": ["Measured on CaSc2S4 (Pnma): volume 20.63 Å³/atom (diffraction)."], "notes_on_the_results": {"notes": ["Through its 4 S, Ca shares corners with 12 Sc. Through its 6 S, Sc shares edges with 6 Sc, and corners with 6 Ca.", "The crystal lies 75 meV per atom above another structure of this formula, a measured one (COD 2106988) in space group Pnma. That structure has a formation energy of −2.277 eV per atom and 20.8 Å³ per atom, and is listed with 28 atoms in its primitive cell. On its own mesh of k-points, that structure's gap is 1.6 eV in r²SCAN.", "The relaxed crystal is itself among the listed phases, one built by analogy with a form of MgSc₂S₄.", "No moments survive from a start with parallel spins.", "The band gap is direct, at Γ."]}, "run_times": {"relaxation_and_ground_state": ["The learned potential PET-MAD, first guess at the structure, which DFT may not use (14 atoms): 8 s on 4 vCPUs (Intel Xeon).", "r²SCAN single point, 2 runs (14 atoms): 6 s (5×5×5 k-mesh) and 7 s (3×3×3 k-mesh, spin-polarised) on 4 vCPUs (Intel Xeon).", "r²SCAN relaxation (14 atoms, 3×3×3 k-mesh, 4 steps): 9 s on 4 vCPUs (Intel Xeon).", "r²SCAN single point with band energies, 2 runs (14 atoms, 3×3×3 k-mesh): 6 s (bands at 2 k-points) and 8 s (bands at 20 k-points) on 4 vCPUs (Intel Xeon).", "Together these used 2.9 vCPU-minutes."]}}